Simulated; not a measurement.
{"formula": "La2Pt4InGe3", "space_group": "P-4m2", "property": "electric field gradients and quadrupole couplings", "method": {"name": "r²SCAN", "program": "dft", "known_error": "These runs use's own PAW data, which differ from the ground state's."}, "notes": ["The gradients are for atoms at rest. Vzz is the tensor's principal value of largest size. A coupling is the size of eQVzz/h, for the isotope's tabulated quadrupole moment Q (Stone, IAEA, INDC(NDS)-0833, 2021). A site's number counts its element's sites in the structure's order.", "Spin–orbit coupling is left out, which can move the gradients at and beside Pt and In. In our tests it moved some heavy elements' by next to nothing, and Bi's in Bi₂Se₃ by over half."], "caution": "Some of these results are doubtful; see the notes after them.", "structure": {"cell": {"a": 4.404, "c": 10.433}, "sites": [["La", "2g", 0, 0.5, 0.2435], ["Pt", "1a", 0, 0, 0], ["Pt", "1b", 0.5, 0.5, 0], ["Pt", "2g", 0, 0.5, 0.6417], ["In", "1c", 0.5, 0.5, 0.5], ["Ge", "1d", 0, 0, 0.5], ["Ge", "2g", 0, 0.5, 0.8771]], "relaxed_in": "r²SCAN", "starting_structure": "a calculated one from the Alexandria database"}, "values": {"sites": {"La": {"Vzz_1e21_V_per_m2": 5.42, "asymmetry": 0.56, "isotope": "139La", "quadrupole_coupling_size_MHz": 27.0, "highest_NQR_line_MHz": 5.59}, "Pt1": {"Vzz_1e21_V_per_m2": 2.41, "asymmetry": 0.0, "Vzz_axis": "along c"}, "Pt2": {"Vzz_1e21_V_per_m2": 1.91, "asymmetry": 0.0, "Vzz_axis": "along c"}, "Pt3": {"Vzz_1e21_V_per_m2": 4.89, "asymmetry": 0.45, "Vzz_axis": "at right angles to c"}, "In": {"Vzz_1e21_V_per_m2": -9.54, "asymmetry": 0.0, "isotope": "115In", "quadrupole_coupling_size_MHz": 178, "highest_NQR_line_MHz": 29.7}, "Ge1": {"Vzz_1e21_V_per_m2": -4.07, "asymmetry": 0.0, "isotope": "73Ge", "quadrupole_coupling_size_MHz": 19.3, "highest_NQR_line_MHz": 3.22}, "Ge2": {"Vzz_1e21_V_per_m2": -1.89, "asymmetry": 0.02, "isotope": "73Ge", "quadrupole_coupling_size_MHz": 8.96, "highest_NQR_line_MHz": 1.49}}}, "ground_state": {"method": "r²SCAN", "program": "dft", "energy_above_hull_meV_per_atom": 25, "magnetic_order": "none"}, "notes_on_the_results": {"notes": ["At Pt2, a coarser mesh of k-points changes the gradient by 6%.", "By Löwdin's projections in the DFT code, Pt1's d orbitals hold 9.01 electrons, and dxy + dx²−y² − (dxz + dyz)/2 − dz² is 0.00, with z along the axis of Vzz; Pt2's d orbitals hold 9.00 electrons, and dxy + dx²−y² − (dxz + dyz)/2 − dz² is 0.00, with z along the axis of Vzz; Pt3's d orbitals hold 9.01 electrons, and dxy + dx²−y² − (dxz + dyz)/2 − dz² is −0.01, with z along the axis of Vzz. These counts move charge from anions to cations, so they compare only between sites with like neighbours, and to about 0.03 electron. A positive imbalance makes Vzz more positive, but uneven p orbitals, which aren't counted, often outweigh it.", "The gradient at Pt1, Pt2 and Pt3 is what is left of large parts that cancel.", "At La, In, Ge1 and Ge2, a coarser mesh of k-points may change the gradient by up to a quarter, or by 0.04 × 10²¹ V/m² where it is small.", "We haven't compared a gradient at Pt1, Pt2 and Pt3 with measurement, so the known error doesn't cover it."]}, "run_times": {"this_property": ["r²SCAN single point with electric field gradients (10 atoms, 1,960 k-points): 2.2 min on 4 vCPUs (Intel Xeon).", "r²SCAN single point with electric field gradients on a coarser k-mesh as a check (10 atoms, 968 k-points): 9.9 min on 4 vCPUs (Intel Xeon).", "r²SCAN single point (10 atoms, 432 k-points): 40 s on 4 vCPUs (AMD EPYC).", "Together these used 51 vCPU-minutes."]}}